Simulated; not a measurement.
{"material": "YGa₀.₇₅Lu₀.₂₅O₃/PbTiO₃ on YGa₀.₇₅Lu₀.₂₅O₃(001)", "family": "junctions of perovskite oxides", "design": {"substrate": "YGa0.75Lu0.25O3", "face": "001", "first": "YGa0.75Lu0.25O3", "second": "PbTiO3"}, "junction": "YGa₀.₇₅Lu₀.₂₅O₃/PbTiO₃ on YGa₀.₇₅Lu₀.₂₅O₃(001)", "structure": "perovskite", "substrate": "YGa₀.₇₅Lu₀.₂₅O₃", "face": "(001)", "method": {"program": "dft", "version": "0.2.0 for most permittivities and relaxations of superlattices", "settings": "PAW at 520 eV. Each layer is relaxed in r²SCAN as a strained bulk crystal. Its band edges are those of a dielectric-dependent hybrid, which is PBE0 with its share of exact exchange set once to the inverse of the layer's electronic permittivity in r²SCAN. r²SCAN adds the shifts from a finer k-mesh and from spin–orbit coupling. The potentials at the atoms of an r²SCAN superlattice line up the two layers, whose middles are held while the interfaces relax, and the barriers are the mean of its two interfaces'."}, "check_against_measurements": {"summary": "The barrier for holes was compared with five measured junctions (Schafranek et al., 2011; Treske et al., 2015; Baniecki et al., 2017; Kim et al., 2019; Hoffmann et al., 2026), which are too few for a verdict. Two of the five are photoemission values that their authors think 0.3 and 0.4 eV too small, and two more junctions were left out since laboratories disagree. Its mean error was 0.58 eV in a value, more than the measured values' mean size of 0.34 eV, and 0.43 eV in a change between two junctions, which beats predicting no change (0.73 eV) only through one of the five. Two barriers calculated as 1.1 eV were measured as 0.16 and 0.30 eV, and one calculated as −0.54 eV as 0.15 eV. HSE06, which hadn't been chosen beforehand, did better on the same five, with 0.37 eV in a value and 0.16 eV in a change. The barrier for electrons did worse than predicting no change, with a mean error of 1.2 eV on six junctions, whose values were derived from valence offsets and gaps, or from tunnelling fits that their authors call underestimates (Kim et al., 2017 and 2019; Cho et al., 2021). Alloys and the gaps are unchecked.", "properties": {"barrier for holes": {"bar": "missed, with too few cases, an error in a change of 0.43 eV, against a bar of 0.35 and 0.73 for predicting no change, and an error in a value of 0.58 eV, against a bar of 0.17", "least_change_taken_as_resolved": "0.75 eV"}}, "failed": {"barrier for electrons": "an error in a change of 0.83 eV, against a bar of 0.13 and 0.27 for predicting no change"}}, "warnings": "An alloy is one small ordered cell, the interfaces are undoped, and the atoms don't vibrate. Whether a layer could be grown, or would relax its strain, separate or take another structure, is untested. Each bulk layer keeps a centre of inversion, so a ferroelectric is calculated unpolarised. The superlattice's free planes can polarise. In five junctions with a titanate, barring their moves in the plane changed the r²SCAN line-up by up to 0.05 eV. Relaxed in the DFT code's r²SCAN, eleven alloys' lattice constants lay from 0.1% below to 0.8% above the interpolated ones, so an alloy's strains can be out by that much. Two B cations in equal amounts are in rock-salt order, whose gap may be far from a random alloy's. The layers share an AO plane at one interface and a BO₂ plane at the other, and the barriers are the mean of the two. Those planes leave no charge even where the cations' valences differ, so any electron gas is left out.", "definitions": "The barrier for electrons is the second layer's conduction edge less the first's, and that for holes is the first's valence edge less the second's. Of the four methods, the last is the result, and the only one that the check against measurements speaks of. The substrate only sets the lattice in the plane. Strain is positive under tension, against a lattice that in an alloy is interpolated linearly between calculated ones.", "barriers_from_the_first_layer_into_the_second_eV": {"r²SCAN": {"electrons": -2.438, "holes": -0.355}, "HSE06": {"electrons": -2.247, "holes": -0.984}, "dielectric-dependent hybrid": {"electrons": -2.591, "holes": -1.422}, "that hybrid with spin–orbit coupling": {"electrons": -2.623, "holes": -1.23}}, "calculated_alignment": "straddling (type I)", "layers": [{"material": "YGa₀.₇₅Lu₀.₂₅O₃", "is_an_ordered_model_of_an_alloy": true, "strains_along_the_cell_vectors_in_the_plane_percent": [0.0, 0.0], "principal_strains_in_the_plane_percent": [0.0, 0.0], "strain_along_the_growth_percent": 0.55, "mean_bonds_A": {"Ga–O": 2.005, "Lu–O": 2.157}, "warning": "The spin–orbit shift of a valence edge with Lu 4f in it is r²SCAN's, and is too large. In LaLuO₃ the DFT code gives 0.21 eV in r²SCAN, and 0.04 eV in the hybrid itself.", "mean_B_O_B_angles_degrees": {"in the plane": 143.8, "across the plane": 141.4}, "electronic_permittivity_r2scan": 4.21, "share_of_exact_exchange": 0.238, "orbitals_of_the_edges_r2scan": {"valence": {"O 2p": 0.708, "Ga 3d": 0.01, "Lu 5p": 0.006, "Lu 4f": 0.259, "Y 4d": 0.013}, "conduction": {"O 2s": 0.281, "O 2p": 0.11, "Ga 4s": 0.321, "Lu 6s": 0.044, "Y 4s": 0.012, "Y 5s": 0.192, "Y 4d": 0.033}}, "gap_eV": {"r²SCAN": 4.497, "HSE06": 5.743, "dielectric-dependent hybrid": 6.351, "that hybrid with spin–orbit coupling": 6.165}, "structure_before_relaxing_A": {"symbols": ["O", "O", "O", "O", "O", "O", "O", "O", "O", "O", "O", "O", "Ga", "Ga", "Ga", "Lu", "Y", "Y", "Y", "Y"], "cell": [[5.469, 0.0, 0.0], [0.0, 5.469, 0.0], [0.0, 0.0, 7.735]], "positions": [[1.230525, 1.503975, -0.193358], [3.965025, 1.230525, 0.193358], [1.503975, 4.238475, -0.193358], [4.238475, 3.965025, 0.193358], [0.273474, 0.0, 1.93375], [2.461026, 2.7345, 1.93375], [1.230525, 1.503975, 4.060858], [3.965025, 1.230525, 3.674142], [1.503975, 4.238475, 4.060858], [4.238475, 3.965025, 3.674142], [-0.273474, 0.0, 5.80125], [3.007974, 2.7345, 5.80125], [0.0, 0.0, 0.0], [2.7345, 2.7345, 0.0], [0.0, 0.0, 3.8675], [2.7345, 2.7345, 3.8675], [2.7345, 0.0, 1.93375], [0.0, 2.7345, 1.93375], [2.7345, 0.0, 5.80125], [0.0, 2.7345, 5.80125]]}, "structure_after_relaxing_A": {"symbols": ["O", "O", "O", "O", "O", "O", "O", "O", "O", "O", "O", "O", "Ga", "Ga", "Ga", "Lu", "Y", "Y", "Y", "Y"], "cell": [[5.469, 0.0, 0.0], [0.0, 5.469, 0.0], [-0.09247, -0.117927, 7.777579]], "positions": [[1.002903, 1.515506, 7.325527], [3.833275, 1.094319, 0.448331], [1.543256, 4.256754, 7.329248], [4.373627, 3.835567, 0.452052], [0.636638, 0.204089, 1.895121], [2.095417, 2.945711, 1.822963], [0.903116, 1.565263, 4.368956], [3.842237, 0.942768, 3.363461], [1.534294, 4.408305, 4.414118], [4.473414, 3.785811, 3.408623], [4.739892, -0.322015, 5.882458], [3.281114, 2.405362, 5.954616], [0.0, -0.0, 0.0], [2.7345, 2.7345, 0.0], [-0.046235, -0.058963, 3.888789], [2.688265, 2.675537, 3.888789], [2.817283, -0.327336, 1.843327], [-0.092485, 2.367942, 1.889998], [2.559247, 0.209409, 5.934252], [1.5e-05, 2.983131, 5.887581]]}}, {"material": "PbTiO₃", "is_an_ordered_model_of_an_alloy": false, "strains_along_the_cell_vectors_in_the_plane_percent": [-1.71, -1.71], "principal_strains_in_the_plane_percent": [-1.71, -1.71], "strain_along_the_growth_percent": 1.71, "mean_bonds_A": {"Ti–O": 1.962}, "mean_B_O_B_angles_degrees": {"in the plane": 168.7, "across the plane": 179.8}, "electronic_permittivity_r2scan": 7.59, "share_of_exact_exchange": 0.132, "orbitals_of_the_edges_r2scan": {"valence": {"O 2p": 0.719, "Pb 6s": 0.277}, "conduction": {"Ti 3d": 0.998}}, "gap_eV": {"r²SCAN": 1.703, "HSE06": 2.511, "dielectric-dependent hybrid": 2.338, "that hybrid with spin–orbit coupling": 2.311}, "structure_before_relaxing_A": {"symbols": ["O", "O", "O", "O", "O", "O", "O", "O", "O", "O", "O", "O", "Ti", "Ti", "Ti", "Ti", "Pb", "Pb", "Pb", "Pb"], "cell": [[5.469, 0.0, 0.0], [0.0, 5.469, 0.0], [0.0, 0.0, 7.950731]], "positions": [[1.230525, 1.503975, -0.19876], [3.965025, 1.230525, 0.19876], [1.503975, 4.238475, -0.19876], [4.238475, 3.965025, 0.19876], [0.273461, 0.0, 1.987683], [2.461039, 2.7345, 1.987683], [1.503975, 1.230525, 4.174126], [4.238475, 1.503975, 3.776605], [1.230525, 3.965025, 4.174126], [3.965025, 4.238475, 3.776605], [-0.273461, 0.0, 5.963048], [3.007961, 2.7345, 5.963048], [0.0, 0.0, 0.0], [2.7345, 2.7345, 0.0], [0.0, 0.0, 3.975366], [2.7345, 2.7345, 3.975366], [2.7345, 0.0, 1.987683], [0.0, 2.7345, 1.987683], [2.7345, 0.0, 5.963048], [0.0, 2.7345, 5.963048]]}, "structure_after_relaxing_A": {"symbols": ["O", "O", "O", "O", "O", "O", "O", "O", "O", "O", "O", "O", "Ti", "Ti", "Ti", "Ti", "Pb", "Pb", "Pb", "Pb"], "cell": [[5.469, 0.0, 0.0], [0.0, 5.469, 0.0], [0.0, -0.000963, 8.003721]], "positions": [[1.231542, 1.502004, 8.001416], [3.966042, 1.231533, 0.002305], [1.502958, 4.236504, 8.001416], [4.237458, 3.966033, 0.002305], [0.003679, -0.000241, 2.00093], [2.730821, 2.734259, 2.00093], [1.502958, 1.231052, 4.004165], [4.237458, 1.502485, 3.999556], [1.231542, 3.965552, 4.004165], [3.966042, 4.236985, 3.999556], [5.465321, -0.000722, 6.002791], [2.738179, 2.733778, 6.002791], [0.0, -0.0, -0.0], [2.7345, 2.7345, -0.0], [0.0, -0.000481, 4.00186], [2.7345, 2.734019, 4.00186], [2.733994, -0.000241, 2.00093], [0.000506, 2.734259, 2.00093], [2.735006, -0.000722, 6.002791], [-0.000506, 2.733778, 6.002791]]}}], "superlattice": {"thicknesses_A": {"PbTiO₃": 22.0, "YGa₀.₇₅Lu₀.₂₅O₃": 25.3}, "atoms_held": [1, 3, 6, 8, 11, 14, 17, 20, 23, 26, 29, 31, 34, 36, 39, 42, 45, 48, 51, 53, 56, 59, 63, 66, 70, 73, 76, 79, 82, 85, 89, 92, 95, 98, 102, 105, 108, 111, 115, 118], "structure_before_relaxing_A": {"symbols": ["O", "O", "O", "O", "O", "O", "O", "O", "O", "O", "O", "O", "O", "O", "O", "O", "O", "O", "O", "O", "O", "O", "O", "O", "O", "O", "O", "O", "O", "O", "O", "O", "O", "Ti", "Ti", "Ti", "Ti", "Ti", "Ti", "Ti", "Ti", "Ti", "Ti", "Ti", "Pb", "Pb", "Pb", "Pb", "Pb", "Pb", "Pb", "Pb", "Pb", "Pb", "Pb", "O", "O", "O", "O", "O", "O", "O", "O", "O", "O", "O", "O", "O", "O", "O", "O", "O", "O", "O", "O", "O", "O", "O", "O", "O", "O", "O", "O", "O", "O", "O", "O", "O", "O", "O", "O", "O", "O", "O", "Ga", "Ga", "Ga", "Ga", "Ga", "Ga", "Ga", "Ga", "Ga", "Ga", "Lu", "Lu", "Lu", "Y", "Y", "Y", "Y", "Y", "Y", "Y", "Y", "Y", "Y", "Y", "Y", "Y"], "cell": [[5.469, 0.0, 0.0], [0.0, 5.469, 0.0], [-0.300528, -0.385911, 47.287364]], "positions": [[0.931014, 1.117056, 47.28506], [1.231542, 1.502004, 8.001416], [1.231542, 1.501041, 16.005137], [3.966042, 1.23057, 8.006026], [3.966042, 1.229607, 16.009747], [1.20243, 3.851556, 47.28506], [1.502958, 4.236504, 8.001416], [1.502958, 4.235541, 16.005137], [4.237458, 3.96507, 8.006026], [4.237458, 3.964107, 16.009747], [0.003679, -0.000241, 2.00093], [0.003679, -0.001204, 10.004651], [0.003679, -0.002167, 18.008372], [2.730821, 2.734259, 2.00093], [2.730821, 2.733296, 10.004651], [2.730821, 2.732333, 18.008372], [1.502958, 1.231052, 4.004165], [1.502958, 1.230089, 12.007886], [1.502958, 1.229126, 20.011607], [4.237458, 1.502485, 3.999556], [4.237458, 1.501522, 12.003277], [4.237458, 1.500559, 20.006998], [1.231542, 3.965552, 4.004165], [1.231542, 3.964589, 12.007886], [1.231542, 3.963626, 20.011607], [3.966042, 4.236985, 3.999556], [3.966042, 4.236022, 12.003277], [3.966042, 4.235059, 20.006998], [-0.003679, -0.000722, 6.002791], [-0.003679, -0.001685, 14.006512], [2.738179, 2.733778, 6.002791], [2.738179, 2.732815, 14.006512], [2.738179, 2.731852, 22.010233], [0.0, -0.0, 0.0], [0.0, -0.000963, 8.003721], [0.0, -0.001926, 16.007442], [2.7345, 2.733537, 8.003721], [2.7345, 2.732574, 16.007442], [0.0, -0.000481, 4.00186], [0.0, -0.001444, 12.005581], [0.0, -0.002407, 20.009302], [2.7345, 2.734019, 4.00186], [2.7345, 2.733056, 12.005581], [2.7345, 2.732093, 20.009302], [2.733994, -0.000241, 2.00093], [2.733994, -0.001204, 10.004651], [2.733994, -0.002167, 18.008372], [0.000506, 2.734259, 2.00093], [0.000506, 2.733296, 10.004651], [0.000506, 2.732333, 18.008372], [2.735006, -0.000722, 6.002791], [2.735006, -0.001685, 14.006512], [-0.000506, 2.733778, 6.002791], [-0.000506, 2.732815, 14.006512], [-0.000506, 2.731852, 22.010233], [1.072255, 1.601303, 23.502576], [0.979785, 1.483376, 31.280155], [0.887315, 1.365449, 39.057734], [3.810157, 1.062189, 24.402959], [3.717687, 0.944262, 32.180538], [3.625217, 0.826335, 39.958117], [3.833275, 1.094319, 0.448331], [1.612608, 4.342551, 23.506297], [1.520138, 4.224624, 31.283876], [1.427668, 4.106697, 39.061455], [4.350509, 3.803437, 24.40668], [4.258039, 3.68551, 32.184259], [4.165569, 3.567583, 39.961838], [4.373627, 3.835567, 0.452052], [0.61352, 0.171959, 25.849749], [0.52105, 0.054032, 33.627328], [0.42858, -0.063895, 41.404907], [2.072299, 2.913581, 25.777591], [1.979829, 2.795654, 33.55517], [1.887359, 2.677727, 41.332749], [0.879998, 1.533133, 28.323584], [0.787528, 1.415206, 36.101163], [0.695058, 1.297279, 43.878742], [3.819119, 0.910638, 27.318089], [3.726649, 0.792711, 35.095668], [3.634179, 0.674784, 42.873247], [1.511176, 4.376175, 28.368746], [1.418706, 4.258248, 36.146325], [1.326236, 4.140321, 43.923904], [4.450296, 3.753681, 27.363251], [4.357826, 3.635754, 35.14083], [4.265356, 3.517827, 42.918409], [4.809244, 5.232782, 22.059507], [4.716774, 5.114855, 29.837086], [4.624304, 4.996928, 37.614665], [4.531834, 4.879001, 45.392244], [3.257996, 2.373232, 29.909244], [3.165526, 2.255305, 37.686823], [3.073056, 2.137378, 45.464402], [-0.023118, -0.03213, 23.954628], [-0.115588, -0.150057, 31.732207], [-0.208058, -0.267984, 39.509786], [2.711382, 2.70237, 23.954628], [2.618912, 2.584443, 31.732207], [2.526442, 2.466516, 39.509786], [2.7345, 2.7345, 0.0], [-0.069353, -0.091093, 27.843417], [-0.161823, -0.20902, 35.620996], [-0.254293, -0.326947, 43.398575], [2.665147, 2.643407, 27.843417], [2.572677, 2.52548, 35.620996], [2.480207, 2.407553, 43.398575], [2.794165, 5.109534, 25.797955], [2.701695, 4.991607, 33.575534], [2.609225, 4.87368, 41.353113], [-0.115603, 2.335812, 25.844626], [-0.208073, 2.217885, 33.622205], [5.168457, 2.099958, 41.399784], [2.628599, 0.295206, 22.111301], [2.536129, 0.177279, 29.88888], [2.443659, 0.059352, 37.666459], [2.351189, -0.058575, 45.444038], [-0.023103, 2.951001, 29.842209], [-0.115573, 2.833074, 37.619788], [-0.208043, 2.715147, 45.397367]]}, "structure_after_relaxing_A": {"symbols": ["O", "O", "O", "O", "O", "O", "O", "O", "O", "O", "O", "O", "O", "O", "O", "O", "O", "O", "O", "O", "O", "O", "O", "O", "O", "O", "O", "O", "O", "O", "O", "O", "O", "Ti", "Ti", "Ti", "Ti", "Ti", "Ti", "Ti", "Ti", "Ti", "Ti", "Ti", "Pb", "Pb", "Pb", "Pb", "Pb", "Pb", "Pb", "Pb", "Pb", "Pb", "Pb", "O", "O", "O", "O", "O", "O", "O", "O", "O", "O", "O", "O", "O", "O", "O", "O", "O", "O", "O", "O", "O", "O", "O", "O", "O", "O", "O", "O", "O", "O", "O", "O", "O", "O", "O", "O", "O", "O", "O", "Ga", "Ga", "Ga", "Ga", "Ga", "Ga", "Ga", "Ga", "Ga", "Ga", "Lu", "Lu", "Lu", "Y", "Y", "Y", "Y", "Y", "Y", "Y", "Y", "Y", "Y", "Y", "Y", "Y"], "cell": [[5.469, 0.0, 0.0], [0.0, 5.469, 0.0], [-0.300528, -0.385911, 47.287364]], "positions": [[0.840496, 1.164242, 46.895994], [1.231542, 1.502004, 8.001416], [1.236226, 1.446657, 15.991155], [3.966042, 1.23057, 8.006026], [3.958418, 1.220136, 16.037371], [1.28641, 3.923384, 46.893687], [1.502958, 4.236504, 8.001416], [1.433261, 4.161015, 15.984113], [4.237458, 3.96507, 8.006026], [4.182796, 3.964618, 16.036921], [0.185936, -0.028602, 1.986823], [0.003679, -0.001204, 10.004651], [0.037554, -0.078093, 18.031659], [2.562988, 2.699113, 2.000545], [2.730821, 2.733296, 10.004651], [2.604698, 2.665661, 18.036712], [1.437037, 1.264206, 4.087365], [1.502958, 1.230089, 12.007886], [1.557904, 1.06514, 20.254114], [4.126509, 1.344953, 3.946438], [4.237458, 1.501522, 12.003277], [4.244795, 1.48122, 19.873377], [1.312634, 4.011495, 4.089725], [1.231542, 3.964589, 12.007886], [1.161385, 3.873621, 20.107142], [4.091034, 4.079798, 3.942348], [3.966042, 4.236022, 12.003277], [3.814427, 4.29937, 20.039943], [-0.047341, -0.036784, 6.011479], [-0.003679, -0.001685, 14.006512], [2.791528, 2.692377, 6.014976], [2.738179, 2.732815, 14.006512], [2.97808, 2.529572, 21.958663], [-0.107277, 0.073705, 0.011214], [0.0, -0.000963, 8.003721], [0.022176, 0.046315, 16.023181], [2.7345, 2.733537, 8.003721], [2.751488, 2.778844, 16.006804], [0.001936, 0.060605, 4.019384], [0.0, -0.001444, 12.005581], [-0.013085, 0.059195, 20.064958], [2.707856, 2.794296, 3.978995], [2.7345, 2.733056, 12.005581], [2.737896, 2.819096, 20.040631], [2.691086, 0.082766, 2.083989], [2.733994, -0.001204, 10.004651], [2.780518, 0.122988, 18.032236], [-0.007409, 2.834365, 2.046799], [0.000506, 2.733296, 10.004651], [0.063416, 2.848429, 17.991877], [2.733437, 0.08073, 6.01774], [2.735006, -0.001685, 14.006512], [-0.031951, 2.811005, 6.013737], [-0.000506, 2.732815, 14.006512], [0.004484, 2.775736, 22.071267], [1.193663, 1.517297, 23.658411], [0.979785, 1.483376, 31.280155], [0.887713, 1.364434, 39.055968], [3.898184, 1.091824, 24.240627], [3.717687, 0.944262, 32.180538], [3.62968, 0.827339, 39.951646], [3.835012, 1.078168, 0.204561], [1.783577, 4.404306, 23.52397], [1.520138, 4.224624, 31.283876], [1.427337, 4.106562, 39.057469], [4.405768, 3.822184, 24.330557], [4.258039, 3.68551, 32.184259], [4.166673, 3.570288, 39.959182], [4.434312, 3.837011, 0.173246], [0.654717, 0.134892, 25.87132], [0.52105, 0.054032, 33.627328], [0.442763, -0.062746, 41.403401], [2.122207, 2.944208, 25.766478], [1.979829, 2.795654, 33.55517], [1.882652, 2.681384, 41.324285], [0.913511, 1.526081, 28.310629], [0.787528, 1.415206, 36.101163], [0.711896, 1.277806, 43.903775], [3.871888, 0.942222, 27.226504], [3.726649, 0.792711, 35.095668], [3.656499, 0.684078, 42.846827], [1.514272, 4.355109, 28.402161], [1.418706, 4.258248, 36.146325], [1.323788, 4.126896, 43.943959], [4.476345, 3.764307, 27.316478], [4.357826, 3.635754, 35.14083], [4.26925, 3.51986, 42.913782], [5.090925, 5.441831, 21.992199], [4.714252, 5.115612, 29.824479], [4.624304, 4.996928, 37.614665], [4.581045, 4.924119, 45.363059], [3.273628, 2.36978, 29.901527], [3.165526, 2.255305, 37.686823], [3.037899, 2.156786, 45.435369], [0.130435, -0.098235, 23.95992], [-0.115588, -0.150057, 31.732207], [-0.203352, -0.267158, 39.504209], [2.70061, 2.699911, 23.926231], [2.618912, 2.584443, 31.732207], [2.523932, 2.466838, 39.506304], [2.790711, 2.817101, 0.024269], [-0.038294, -0.095552, 27.817283], [-0.161823, -0.20902, 35.620996], [-0.234046, -0.328541, 43.371983], [2.698737, 2.657436, 27.828145], [2.572677, 2.52548, 35.620996], [2.47824, 2.40031, 43.3895], [2.861066, 5.135218, 25.704454], [2.701695, 4.991607, 33.575534], [2.623752, 4.87204, 41.347278], [-0.071128, 2.316579, 25.813785], [-0.208073, 2.217885, 33.622205], [5.163513, 2.100759, 41.391315], [2.82957, 0.233262, 22.043058], [2.535493, 0.178911, 29.894166], [2.443659, 0.059352, 37.666459], [2.340879, -0.062793, 45.475595], [0.000417, 2.955104, 29.827568], [-0.115573, 2.833074, 37.619788], [-0.211183, 2.710553, 45.407749]]}}, "run_times": ["r²SCAN relaxation of a strained layer in the DFT code, 4 runs (20 atoms): 35 to 94 s each on 16 vCPUs (AMD EPYC).", "r²SCAN bands and permittivity of a strained layer in the DFT code, 2 runs (20 atoms): 102 to 120 s each on 16 vCPUs (AMD EPYC).", "r²SCAN, HSE06, dielectric-dependent hybrid and spin–orbit levels of a strained layer in the DFT code, 2 runs (20 atoms): 176 to 219 s each on 16 vCPUs (AMD EPYC, Intel Xeon).", "r²SCAN relaxation of the superlattice (120 atoms): 346 s on 16 vCPUs (AMD EPYC)."]}